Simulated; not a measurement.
{"series": "Gd on C's site in diamond, at each charge, as a scatterer of heat", "what_changes": "the charge", "about": "These values are gathered from the members' own records, and the series may have further members that aren't given here. A pair of members is compared in the methods that have both. The methods disagree on it if two put it in opposite orders, each by more than any stated margin, and it's otherwise too close to tell if one is within that margin. Signs are counted likewise. A percentage is null where the mean size is within the margin. Agreement between methods doesn't show that they're right.", "quantities": [{"quantity": "the thermal resistivity that 1e20 defects per cm³ add at 300 K, in m K/kW", "methods_and_checks": ["Each value is from VASP's force constants in that method, our T-matrix for one defect, and phono3py's Boltzmann equation, with our own sum over the three lowest branches. HSE06 and PBEsol take part of their force constants from r²SCAN, so the three aren't independent. Scattering by free carriers is left out, and for dopants that give them the measured added resistivity is typically four times r²SCAN's. For other impurities r²SCAN's is typically off by a factor of 1.6, either way. Both missed our pass mark of 1.5. Defects nearly always lower the conductivity, so the tally of signs says little here."], "members": [{"member": "a charge of 0", "note": "It's rough in r²SCAN, for a reason that its own record gives.", "r²SCAN": 2.73}, {"member": "a charge of −1", "r²SCAN": 2.27, "HSE06": 2.09, "PBEsol": 2.23}]}, {"quantity": "the fall in the conductivity, as a mean over directions, at 300 K with 1e20 defects per cm³, in per cent", "methods_and_checks": ["Each value is from VASP's force constants in that method, our T-matrix for one defect, and phono3py's Boltzmann equation, with our own sum over the three lowest branches. HSE06 and PBEsol take part of their force constants from r²SCAN, so the three aren't independent. Scattering by free carriers is left out, and for dopants that give them the measured added resistivity is typically four times r²SCAN's. For other impurities r²SCAN's is typically off by a factor of 1.6, either way. Both missed our pass mark of 1.5. Defects nearly always lower the conductivity, so the tally of signs says little here."], "members": [{"member": "a charge of 0", "note": "It's rough in r²SCAN, for a reason that its own record gives.", "r²SCAN": 86.0}, {"member": "a charge of −1", "r²SCAN": 83.6, "HSE06": 84.0, "PBEsol": 83.2}]}, {"quantity": "the guest's mean stiffness against being moved alone, as a change in per cent from that of the atom that it replaces", "methods_and_checks": ["Each value is from VASP's force constants in that method, our T-matrix for one defect, and phono3py's Boltzmann equation, with our own sum over the three lowest branches. HSE06 and PBEsol take part of their force constants from r²SCAN, so the three aren't independent. Scattering by free carriers is left out, and for dopants that give them the measured added resistivity is typically four times r²SCAN's. For other impurities r²SCAN's is typically off by a factor of 1.6, either way. Both missed our pass mark of 1.5."], "members": [{"member": "a charge of 0", "note": "It's rough in r²SCAN, for a reason that its own record gives.", "r²SCAN": -18.0}, {"member": "a charge of −1", "r²SCAN": -16.0, "HSE06": -20.0, "PBEsol": -17.0}]}]}